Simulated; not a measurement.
{"formula": "CsK3Na2Sb2", "space_group": "P3m1", "property": "Bader charges", "method": {"name": "r²SCAN+rVV10, with Bader's analysis of the density", "program": "our DFT code", "known_error": "In our tests on over 100 crystals, our DFT code's and VASP's mean charges of an element differed by 0.01 e in the median, and by about 0.3 e at most, in perchlorates, where our DFT code's match a calculation with all the electrons."}, "notes": ["Sites are numbered by element in the order of the structure's list, and are given only where an element's atoms differ by 0.05 e or more.", "A Bader charge is not an oxidation state: in a salt it's usually smaller, and in an alloy it also counts how the atoms share the space.", "Our own script averages the atoms' charges, and gives any maximum of the density on a bond between two like atoms of a non-metal or metalloid to those atoms.", "The values leave out spin–orbit coupling.", "The remaining notes are on the crystal's structure and ground state.", "Without spin–orbit coupling, a narrow gap in r²SCAN+rVV10 of a compound of Sb, Te, Hg or Tl can be too wide as well as too narrow.", "With spin–orbit coupling a gap in r²SCAN+rVV10 is usually too narrow, so it needn't be nearer the real one than the gap without."], "values": {"mean_charges_e": {"Cs": 0.6, "K": 0.72, "Na": 0.75, "Sb": -2.13}, "charges_of_unlike_sites_e": {"Sb1": -2.16, "Sb2": -2.09}, "mean_basin_volumes_Å3": {"Cs": 44.5, "K": 26.2, "Na": 14.2, "Sb": 78.8}}, "structure": {"cell": {"a": 5.624, "c": 11.394}, "sites": [["Cs", "1a", 0, 0, 0], ["K", "1a", 0, 0, 0.3316], ["K", "1b", "1/3", "2/3", 0.4974], ["K", "1b", "1/3", "2/3", 0.8169], ["Na", "1c", "2/3", "1/3", 0.1867], ["Na", "1c", "2/3", "1/3", 0.6515], ["Sb", "1a", 0, 0, 0.6549], ["Sb", "1b", "1/3", "2/3", 0.1791]], "relaxed_in": "r²SCAN+rVV10", "starting_structure": "a calculated one from the Open Quantum Materials Database"}, "ground_state": {"method": "r²SCAN+rVV10", "program": "our DFT code", "energy_above_hull_meV_per_atom": 25, "magnetic_order": "none"}, "run_times": {"this_property": ["Our DFT code, r²SCAN+rVV10 single point with Bader charges (8 atoms, 196 k-points): 60 s on 4 vCPUs (Intel Xeon)."]}}